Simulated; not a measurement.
{"formula": "PtS", "space_group": "P4_2/mmc", "property": "self-trapping of a carrier as a small polaron", "of": {"carrier": "electron"}, "method": {"name": "r²SCAN supercell at one k-point, searched from several distortions in PBEsol, with the carrier's self-interaction avoided by taking its energy from an orbital of the distorted, neutral cell and its forces from a run with a twentieth of it", "program": "VASP 6.6.1, with our DFT code for the permittivities", "known_error": "In 34 cases in oxides and halides, of which only three were free holes, it agreed with measurement on whether a carrier traps itself."}, "notes": ["A starting distortion around a single atom was calculated for Pt, and for no other element.", "The values leave out spin–orbit coupling."], "caution": "The crystal's structure or ground state is in some doubt; see the notes after the results.", "values": {"trapping_energy_eV": 0.0}, "structure": {"cell": {"a": 3.495, "c": 6.112}, "sites": [["Pt", "2c", 0, 0.5, 0], ["S", "2e", 0, 0, 0.25]], "relaxed_in": "r²SCAN", "starting_structure": "a measured one from the Crystallography Open Database"}, "ground_state": {"method": "r²SCAN", "program": "our DFT code", "energy_above_hull_meV_per_atom": 0, "magnetic_order": "none"}, "notes_on_the_results": {"notes": ["The supercell has 48 atoms, and its images lie 9.9 Å apart. In that cell, at one k-point, VASP relaxed two starting distortions with PBEsol, in which none bound the electron, and then the likeliest of them with r²SCAN. In r²SCAN, at that k-point, the undistorted cell's lowest empty orbital is 78% on Pt and 22% on S, counting only what lies within spheres about the atoms, which would miss much of it if it is s-like.", "No self-trapped electron was found. From the likeliest starting structure it spread through the cell in both functionals, even when the forces that it exerts on the atoms were artificially increased. So the trapping energy is given as 0. A large polaron, wider than the cell, isn't ruled out.", "The remaining notes are on the crystal's structure and ground state.", "Learned potentials relaxed some other structures of this formula and put them higher, and DFT didn't calculate them, so one may still be lower.", "At its size, the gap in r²SCAN is typically 20 to 40% too narrow, by our tests, and can be under half the real one."]}, "run_times": {"this_property": ["Our DFT code, r²SCAN single point (4 atoms, 128 k-points): 1 s on 4 vCPUs (AMD EPYC).", "Our DFT code, r²SCAN DFPT Γ-point phonons, permittivity and Born charges with their ground state (4 atoms, 486 k-points, 800-point k-mesh for the field's response in a reduced basis): 63 s on 16 vCPUs (AMD EPYC)."]}}